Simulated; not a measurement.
{"film": "amorphous In–Ga–Zn oxide (In:Ga:Zn = 5:1:6)", "defect": "an oxygen vacancy", "method": "Plane-wave PAW DFT in VASP 6.6.1, with the potentials In_d, Ga_d_GW, Zn, O and H, at 450 eV, in a periodic amorphous cell of about 72 metal atoms, made self-consistent at the one k-point (¼, ¼, ¼). Each run begins with a rough one in PBEsol, which in a charged cell gives a BRMIX warning, as it starts from neutral atoms. Every run is a single point at a structure that r²SCAN relaxed in our DFT code, in a cell that a learned potential had quenched. A defect's structure is a minimum from a search about one site. It needn't be the lowest there, nor its charge the stable one. The cell has one defect for about 100 O, and a uniform background cancels any charge. Its O are matched to the perfect film's by the least movement, which also names any vacant site, and a distance from the defect is from the nearest of that site and its H. The O K edge is the absorption of X-rays by one O's 1s electron, in the dipole approximation, as the mean of three polarisations. The cell is made self-consistent, without spin, with a whole 1s electron or half of one taken from that O and from the cell, in the meta-GGA r²SCAN or LAK. With that density held, the empty levels are found at four special k-points. A line's energy is its level, plus the cost in total energy of the whole hole in the same functional, plus one constant for each method, which puts crystalline ZnO's highest peak at 537.6 eV, the median of seven published spectra, which span 1.1 eV. Lines are Gaussians, 1 eV wide at half height, and there are no vibrations or excitations of a second electron. Everything is for 528 to 548 eV. The edge is where the cross-section first reaches 0.25 Mb, the mean energy is weighted by it, and a peak is a maximum that stands out by 3% of the highest. An initial-state shift is the depth of r²SCAN's 1s level with no hole, less the mean in the perfect cell. For that, the levels of the half of the atoms that lie furthest from the defect are aligned with the perfect cell's. The O is the hydroxyl's, or at a vacancy the one within 4 Å whose level the vacancy changes most, up or down. It's compared with the O at the same site of the perfect film. A film's spectrum would be the mean over all its O. The initial-state shifts aren't corrected for the charged defect's periodic images or background. In, Ga and Zn count as bonded to O within 2.65, 2.35 and 2.5 Å, and to H within 2.45, 2.2 and 2.25, and H to O within 1.3.", "film's_making": "The film is modelled by 7 cubic, periodic and stoichiometric cells of 162 atoms, with no surface and no hydrogen of their own. A learned potential cooled each from a melt, at 10 K/ps from 1,900 to 700 K, at no pressure. 1 more of this film's cells was dropped for beginning to crystallise. r²SCAN relaxed the cells to zero pressure, though a cube keeps a shear stress of about 1 GPa, and aged them: it put a vacancy (neutral, and +2) or a proton at each O, or a hydride beside each metal atom, relaxed, undid that and relaxed again, and kept any form that was over 0.04 eV lower with no O–O or metal–metal bond. A wider search can still find lower ones. A sputtered or ALD film isn't made so, and its structure may differ.", "known_errors": "At three sites in r²SCAN with a whole hole, a 3×3×3 mesh in place of the four k-points changed the cross-section by 1% on average, and moved the edge and peaks by at most 0.1 eV, though a faint peak can come or go. No larger cell was tried, and no second code has repeated a spectrum.", "lab_check": "Six measured peaks of crystalline β-Ga₂O₃, In₂O₃ and Mg(OH)₂ were compared with our nearest ones. On the scale that we had fixed beforehand, from the highest peaks of ZnO and MgO, r²SCAN's with a whole hole were 1.0 eV off on average, or 30% of the peaks' spacing, which misses our bar of 15%. That matched different peaks of MgO, so after seeing the spectra we set the scale here on ZnO alone. On it the miss is 0.5 eV (15%) with a whole hole in either functional, which is no fresh test. Half a hole does as well on the oxides, but gives no separate first peak in the hydroxide. The heights weren't checked, and we found no measured spectrum of a film like these or of a defect.", "series": "O K edges: oxygen vacancies in amorphous In–Ga–Zn oxide (In:Ga:Zn = 5:1:6)", "cell": {"name": "cell 7, site 121", "atoms_with_no_defect": "In30 Ga6 Zn36 O90", "side_Å": 12.73, "film's_density_g/cm³": 6.14}, "charge": "+2", "metals_about_the_vacant_site_in_the_perfect_film": "In2Ga", "atoms_within_4_Å_of_the_defect_or_described_below,_by_their_numbers_in_this_cell,_xyz_in_Å": "the vacant site: 0.00 0.00 0.00; O 113: -0.26 -1.25 -0.77; Ga 32: 0.99 -0.05 -1.45; In 1: -2.27 -0.62 -0.48; O 83: 1.81 -0.33 1.72; O 119: 0.64 1.69 -1.85; In 9: 0.53 1.18 2.24; O 75: -2.62 1.24 0.36; O 135: 2.84 0.01 -0.88; O 156: -2.28 -1.67 1.37; O 120: -0.03 2.89 1.34; Zn 63: 2.85 -1.46 0.49; O 82: 1.13 -0.79 -3.17; In 17: 0.29 -3.38 -0.69; O 79: -0.13 -0.20 3.68; Zn 64: -1.79 -0.94 3.10; O 136: 2.31 -2.73 -1.01; Zn 43: 3.47 1.49 0.21", "about_this_form": ["The perfect film here is a lower form of the cell, to which the search for this defect led."], "O": "atom 113", "is": "the most changed O within 4 Å", "neighbours_(and_how_many_O_each_metal_has)": "Ga at 1.86 Å (4 O), In at 2.13 Å (4 O), In at 2.19 Å (5 O)", "from_the_defect_Å": 1.49, "in_the_perfect_film": "Zn at 1.96 Å (5 O), In at 2.09 Å (5 O), In at 2.14 Å (5 O), In at 2.40 Å (6 O)", "moved_from_there_Å": 1.4, "initial-state_shift_in_r²SCAN_eV": 0.57, "of_which_the_change_from_the_perfect_film_eV": 0.59, "absorption_in_the_perfect_film": {"cross-section_in_Mb_at_every_0.5_eV_from_528_eV": {"r²SCAN, whole hole": "0.00 0.00 0.00 0.00 0.01 0.04 0.14 0.35 0.63 0.76 0.77 0.71 0.66 0.66 0.64 0.59 0.56 0.57 0.66 0.74 0.76 0.75 0.63 0.55 0.60 0.63 0.61 0.55 0.51 0.47 0.43 0.43 0.45 0.42 0.37 0.33 0.33 0.34 0.36 0.32 0.29", "r²SCAN, half a hole": "0.00 0.00 0.00 0.01 0.03 0.10 0.23 0.46 0.65 0.81 0.86 0.72 0.66 0.74 0.76 0.68 0.60 0.64 0.77 0.84 0.91 0.85 0.71 0.71 0.76 0.79 0.74 0.67 0.61 0.54 0.54 0.57 0.54 0.49 0.44 0.40 0.40 0.43 0.40 0.36 0.34", "LAK, whole hole": "0.00 0.00 0.00 0.00 0.02 0.06 0.18 0.40 0.65 0.72 0.71 0.67 0.64 0.63 0.61 0.55 0.54 0.57 0.65 0.72 0.75 0.73 0.62 0.53 0.58 0.60 0.58 0.53 0.49 0.45 0.41 0.42 0.44 0.42 0.37 0.33 0.32 0.34 0.35 0.32 0.29"}, "peaks_in_eV_(and_Mb)": {"r²SCAN, whole hole": "532.9 (0.78), 538.1 (0.76), 540.5 (0.63), 543.9 (0.45), 546.9 (0.36)", "r²SCAN, half a hole": "532.8 (0.87), 534.8 (0.77), 538.1 (0.92), 540.4 (0.79), 543.5 (0.57), 546.5 (0.43)", "LAK, whole hole": "532.6 (0.72), 538.1 (0.75), 540.5 (0.60), 543.9 (0.44), 546.9 (0.35)"}, "edge_eV": {"r²SCAN, whole hole": 531.29, "r²SCAN, half a hole": 531.05, "LAK, whole hole": 531.19}, "mean_energy_eV": {"r²SCAN, whole hole": 538.59, "r²SCAN, half a hole": 538.7, "LAK, whole hole": 538.57}}, "absorption_with_the_defect": {"cross-section_in_Mb_at_every_0.5_eV_from_528_eV": {"r²SCAN, whole hole": "0.00 0.00 0.00 0.00 0.00 0.01 0.05 0.20 0.54 0.92 1.13 1.18 0.99 0.70 0.56 0.58 0.62 0.62 0.60 0.60 0.62 0.57 0.52 0.52 0.53 0.52 0.48 0.43 0.40 0.34 0.30 0.29 0.28 0.30 0.37 0.43 0.43 0.41 0.41 0.39 0.36", "r²SCAN, half a hole": "0.00 0.00 0.00 0.00 0.01 0.03 0.12 0.29 0.52 0.76 1.05 1.28 1.12 0.87 0.79 0.79 0.77 0.73 0.71 0.73 0.72 0.69 0.68 0.69 0.71 0.66 0.59 0.55 0.47 0.39 0.35 0.31 0.32 0.38 0.45 0.47 0.46 0.45 0.43 0.40 0.41", "LAK, whole hole": "0.00 0.00 0.00 0.00 0.00 0.01 0.05 0.24 0.61 0.97 1.13 1.12 0.92 0.67 0.54 0.56 0.60 0.60 0.59 0.59 0.60 0.56 0.50 0.50 0.50 0.50 0.47 0.42 0.39 0.35 0.30 0.29 0.28 0.30 0.36 0.42 0.42 0.40 0.40 0.38 0.35"}, "peaks_in_eV_(and_Mb)": {"r²SCAN, whole hole": "533.4 (1.19), 536.3 (0.62), 545.8 (0.44)", "r²SCAN, half a hole": "533.5 (1.28), 545.4 (0.47)", "LAK, whole hole": "533.2 (1.15), 537.9 (0.60), 545.7 (0.43)"}, "edge_eV": {"r²SCAN, whole hole": 531.58, "r²SCAN, half a hole": 531.41, "LAK, whole hole": 531.51}, "mean_energy_eV": {"r²SCAN, whole hole": 538.29, "r²SCAN, half a hole": 538.36, "LAK, whole hole": 538.24}}, "change_from_the_perfect_film_eV": {"edge": {"r²SCAN, whole hole": 0.29, "r²SCAN, half a hole": 0.35, "LAK, whole hole": 0.32}, "mean energy": {"r²SCAN, whole hole": -0.3, "r²SCAN, half a hole": -0.34, "LAK, whole hole": -0.32}}, "run_times": ["r²SCAN ground state, with core levels and field gradients, in VASP, 2 runs (161 to 162 atoms): 407 to 481 s each on 16 vCPUs (AMD EPYC).", "r²SCAN single point with a core hole, and its absorption at that density, in VASP, 2 runs (161 to 162 atoms): 1,915 to 2,194 s each on 16 vCPUs (AMD EPYC, Intel Xeon).", "r²SCAN single point with half a core hole, and its absorption at that density, in VASP, 2 runs (161 to 162 atoms): 1,722 to 2,015 s each on 16 vCPUs (AMD EPYC, Intel Xeon).", "LAK single point with a core hole, and its absorption at that density, in VASP, 2 runs (161 to 162 atoms): 2,233 to 3,908 s each on 16 vCPUs (AMD EPYC).", "LAK ground state, with core levels and field gradients, in VASP, 2 runs (161 to 162 atoms): 880 to 1,286 s each on 16 vCPUs (AMD EPYC)."]}